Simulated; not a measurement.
{"title": "On β-ZrF₄(100), SiCl₃(CH₃) hands one Cl to one Zr atom, and leaves with one of the surface's halogen atoms", "sort": "barrier of a ligand exchange", "process": "A model of a step in thermal atomic layer etching. Materials and reagents are varied systematically, so this pair needn't be a known or workable etch.", "equation": "F* + SiCl₃(CH₃) → Cl* + SiFCl₂(CH₃)", "notation": "A star marks what is bound to the surface. Each gas is the one written molecule, though some would condense or form dimers, as those of Al and Ga do strongly.", "surface": "β-ZrF₄(100). The reacting atom is one of the top Zr atoms, chosen for its low coordination. It starts with 6 F as neighbours, of which 1 F is terminal. Only paths that hand the ligand to that atom were searched.", "series": [{"series": "On fluorides and fluorinated surfaces, SiCl₃(CH₃) hands one Cl to a metal atom, and leaves with one of the surface's halogen atoms", "what_changes": "the surface", "here": "β-ZrF₄(100)"}, {"series": "On surfaces of ZrF₄, SiCl₃(CH₃) hands one Cl to a metal atom, and leaves with one of the surface's halogen atoms", "what_changes": "the face or the site", "here": "β-ZrF₄(100)"}, {"series": "On β-ZrF₄(100), a reagent hands one Cl to one Zr atom, and leaves with one of the surface's halogen atoms", "what_changes": "the reagent", "here": "SiCl₃(CH₃)"}, {"series": "On β-ZrF₄(100), a compound of Si hands one Cl to one Zr atom, and leaves with one of the surface's halogen atoms", "what_changes": "the ligands that stay", "here": "SiCl₃(CH₃)"}], "method": {"slab": "The slab was cut from the crystal, at r²SCAN+rVV10's lattice, as a stoichiometric and nonpolar one whose ending the learned potential PET-MAD chose. Both its sides were relaxed in r²SCAN+rVV10 before its lowest atoms were held. For this record DFT relaxed all but the 54 held atoms of the slab's 160 (Zr₃₂F₁₂₈), in a periodic cell of 12.59 by 12.59 Å at 75° (1.54 nm²) that is 32.5 Å high.", "dft": "Plane-wave PAW DFT, with a cutoff of 570 eV (around which the plane waves fade out), the Γ point alone, Gaussian smearing of 0.02 eV and a dipole correction. Each gas is one molecule in a box, at the same cutoff. Structures were converged on r²SCAN+rVV10's own forces, to 0.03 eV/Å unless a doubt says otherwise, by our optimiser, in which a learned potential only chooses the next point. Each energy is then a single point with a search for lower electronic states, magnetic ones included. The values in HSE06-D3(BJ), rev-vdW-DF2, RPBE and ωB97M-V are such single points on r²SCAN+rVV10's structures, and not those methods' own minima or saddles. RPBE has no dispersion term, so can put a state that dispersion binds, as it does a large adsorbed molecule, far too high.", "search": "Paths were searched with the potential PET-MAD (PET-MAD-S 1.6, learned from r²SCAN without spin), with D3(BJ) added. From 45 choices of reacting atoms it relaxed 224 poses with the bonds half made, tried to climb from 37 of them to saddles, and drove the bonds from 20 other starts, and found 22 paths, repeats included. The choices were of these sorts: Si goes to a terminal F of the same Zr atom; Si goes to a terminal F that isn't bonded to that Zr atom; Si goes to a bridging F of the same Zr atom; Si goes to a bridging F that isn't bonded to that Zr atom. 7 of the lowest paths were then tried in DFT. The record gives one that runs downhill from the gas if there is one, and otherwise the lowest, preferring those without side reactions. Each saddle has a negative curvature in DFT, and was followed down on both sides. A lower path, or another reaction altogether, may exist. Any barrier between the gas and the path's start wasn't searched for in DFT. Where a path's products lie above its saddle, it was ranked mostly by their energy in the potential. The potential also searched for deeper bound states, from about 30 starts in which the ligand had already passed. In r²SCAN+rVV10, none had a rise to the products over 0.1 eV above the path's largest.", "zero_point_terms": "They are harmonic, from the vibrations of 15 atoms at and around the reacting bonds, with all the others held.", "warnings": "The optimiser's points go through the program's interface for dynamics, which can warn of a trajectory's energy whenever the search jumps to an unrelated structure. A real change of electronic state at a given structure shows against its single point, and is then listed as a doubt."}, "known_errors": ["This sort missed our check against the temperatures at which chlorosilanes begin to exchange Cl for F on fluoride powders, which tests only an order. Over 14 cases, the path's highest point over the free reagent in r²SCAN+rVV10 put 16 of 22 like pairs (73%) in the measured order, where the mark was 75% and chance gives 50%. No other reagent or sort of surface was tested. Si(CH₃)₄, which doesn't react, lay above SiCl₄ on 5 of the 5 fluorides that have both values, where the mark was 5 of 6. No single step's measured barrier was found.", "A search with twice the effort and another seed led DFT to a highest saddle or a product over 0.1 eV lower in 8 of 28 repeated cases (by up to 1.19 eV), and to another sort of outcome in 3. On bare oxides alone, it found a lower one in 4 of 7. A finer k-mesh changed 14 cases' energies by 0.003 eV on average (0.4% of their mean size), and by at most 0.01.", "Molecules and crystals passed our check of the changes between like cases, against measured or tabulated enthalpies, which include the vibrations that these energies lack. r²SCAN+rVV10's mean errors, with their shares of the enthalpies' mean size, were 0.17 eV (5%) for 19 sublimations of halides, 0.10 eV (9%) for 13 gaseous dimers and adducts, 0.31 eV (33%) for 9 gas reactions that each exchange two to four F for Cl (half of it from InF₃ alone) and 0.33 eV (35%) for 4 reactions that form gaseous acetylacetonates. In the first two groups its values mostly lie above the enthalpies. On r²SCAN+rVV10's structures the four shares were 4, 8, 50 and 52% in HSE06-D3(BJ); 11, 10, 39 and 46% in rev-vdW-DF2; 43, 42, 41 and 53% in RPBE; 4, 5, 35 and 24% in ωB97M-V.", "Energies are electronic ones, extrapolated to no smearing, with no zero-point, thermal or entropy terms and no spin–orbit coupling. They hold for this slab and coverage, and the slab's size wasn't varied for this case."], "reacting_bonds": {"site_and_mechanism": "Si goes to a terminal F of the same Zr atom", "bonds_to_form": ["Cl162–Zr25", "Si161–F143"], "bonds_to_break": ["Si161–Cl162"], "bonds_free_to_break_or_stay": ["F143–Zr25"]}, "outcome": "One saddle was found on the path.", "values": [{"quantity": "barrier", "definition": "The energy of the saddle less that of the adsorbed complex. The path itself starts 0.20 eV above the latter, and no barrier between those two was calculated.", "eV": {"r²SCAN+rVV10": 0.87, "HSE06-D3(BJ)": 0.88, "rev-vdW-DF2": 0.82, "RPBE": 0.83, "ωB97M-V": 0.9}, "agreement": "The slab's 4 methods with dispersion span 0.08 eV, or 9% of r²SCAN+rVV10's value.", "zero_point_term_to_add_eV": {"r²SCAN+rVV10": 0.0}}, {"quantity": "saddle's energy from the gas", "definition": "The energy of the saddle less that of the reactants apart. It's negative where the saddle lies below the gas's level.", "eV": {"r²SCAN+rVV10": 0.16, "HSE06-D3(BJ)": 0.2, "rev-vdW-DF2": 0.32, "RPBE": 1.38, "ωB97M-V": 0.17}, "agreement": "The slab's 4 methods with dispersion agree on the sign, and span 0.16 eV, or 100% of r²SCAN+rVV10's value. RPBE, without dispersion, has the same sign as r²SCAN+rVV10.", "zero_point_term_to_add_eV": {"r²SCAN+rVV10": 0.03}}, {"quantity": "reverse barrier", "definition": "The energy of the saddle less that of the path's end.", "eV": {"r²SCAN+rVV10": 0.96, "HSE06-D3(BJ)": 0.93, "rev-vdW-DF2": 0.8, "RPBE": 0.68, "ωB97M-V": 0.97}, "agreement": "The slab's 4 methods with dispersion span 0.17 eV, or 18% of r²SCAN+rVV10's value.", "zero_point_term_to_add_eV": {"r²SCAN+rVV10": -0.02}}, {"quantity": "largest rise", "definition": "Each method's own largest rise from one state to a later one, between the reactants and the products, among the states that it calculated. In r²SCAN+rVV10 it's from the adsorbed complex to the saddle.", "eV": {"r²SCAN+rVV10": 0.87, "HSE06-D3(BJ)": 0.88, "rev-vdW-DF2": 0.82, "RPBE": 1.38, "ωB97M-V": 0.9}, "agreement": "The slab's 4 methods with dispersion span 0.08 eV, or 9% of r²SCAN+rVV10's value.", "zero_point_term_to_add_eV": {"r²SCAN+rVV10": 0.0}}, {"quantity": "adsorption energy", "definition": "The energy of the adsorbed complex less that of the reactants apart. It's negative where the gas binds, before it reacts. Only places near the reacting sites were searched.", "eV": {"r²SCAN+rVV10": -0.71, "HSE06-D3(BJ)": -0.69, "rev-vdW-DF2": -0.49, "RPBE": 0.56, "ωB97M-V": -0.73}, "agreement": "The slab's 4 methods with dispersion agree on the sign, and span 0.24 eV, or 34% of r²SCAN+rVV10's value. RPBE, without dispersion, has the opposite sign to r²SCAN+rVV10.", "zero_point_term_to_add_eV": {"r²SCAN+rVV10": 0.03}}, {"quantity": "reaction energy", "definition": "The energy of the products apart less that of the reactants apart. It's negative where the step releases energy. The surface after was relaxed from this path's end, and may not be in its lowest form.", "eV": {"r²SCAN+rVV10": -0.27, "HSE06-D3(BJ)": -0.24, "rev-vdW-DF2": -0.19, "RPBE": -0.07, "ωB97M-V": -0.23}, "agreement": "The slab's 4 methods with dispersion agree on the sign, and span 0.08 eV, or 30% of r²SCAN+rVV10's value. RPBE, without dispersion, has the same sign as r²SCAN+rVV10.", "zero_point_term_to_add_eV": {"r²SCAN+rVV10": 0.01}}, {"quantity": "reaction energy before anything leaves", "definition": "The energy of the path's end less that of the reactants apart.", "eV": {"r²SCAN+rVV10": -0.8, "HSE06-D3(BJ)": -0.74, "rev-vdW-DF2": -0.48, "RPBE": 0.7, "ωB97M-V": -0.8}, "agreement": "The slab's 4 methods with dispersion agree on the sign, and span 0.32 eV, or 40% of r²SCAN+rVV10's value. RPBE, without dispersion, has the opposite sign to r²SCAN+rVV10.", "zero_point_term_to_add_eV": {"r²SCAN+rVV10": 0.04}}, {"quantity": "desorption energy of what leaves", "definition": "The energy of the products apart less that of the path's end. It includes the surface's relaxation afterwards, and no barrier to it was searched for.", "eV": {"r²SCAN+rVV10": 0.54, "HSE06-D3(BJ)": 0.5, "rev-vdW-DF2": 0.29, "RPBE": -0.77, "ωB97M-V": 0.57}, "agreement": "The slab's 4 methods with dispersion agree on the sign, and span 0.28 eV, or 52% of r²SCAN+rVV10's value. RPBE, without dispersion, has the opposite sign to r²SCAN+rVV10.", "zero_point_term_to_add_eV": {"r²SCAN+rVV10": -0.04}}], "rate_constants": {"about": "log₁₀ of rates in s⁻¹ over one saddle at one site, by harmonic transition-state theory. Each takes its method's energies, and r²SCAN+rVV10's quantum vibrations of the atoms that the zero-point terms cover, with those under 50 cm⁻¹ raised to that. The spread is that of the methods with dispersion. It isn't the whole error, since tunnelling, other paths, anharmonic motion and the other atoms' entropy are left out. None is given where a barrier is too low for the theory, or from a molecule that the method binds by under 3kT. They haven't been checked against measurements, and aren't rates of growth or etching.", "tables": [{"of": "From the gas over the saddle. It's for a free site and an ideal gas at 1 Torr, and holds while adsorbed molecules mostly desorb again. None is given where they would mostly fill the site.", "rates": [{"celsius": 150, "log10_per_second": {"r²SCAN+rVV10": -3.0, "HSE06-D3(BJ)": -3.4, "rev-vdW-DF2": -4.9, "RPBE": -17.6, "ωB97M-V": -3.2}, "spread_in_decades": 1.9}, {"celsius": 250, "log10_per_second": {"r²SCAN+rVV10": -2.4, "HSE06-D3(BJ)": -2.8, "rev-vdW-DF2": -4.0, "RPBE": -14.3, "ωB97M-V": -2.6}, "spread_in_decades": 1.6}, {"celsius": 350, "log10_per_second": {"r²SCAN+rVV10": -2.0, "HSE06-D3(BJ)": -2.4, "rev-vdW-DF2": -3.4, "RPBE": -12.0, "ωB97M-V": -2.2}, "spread_in_decades": 1.4}]}, {"of": "From the adsorbed complex over the saddle. The molecule can desorb instead, so this doesn't rank gases by how readily they react.", "rates": [{"celsius": 150, "log10_per_second": {"r²SCAN+rVV10": 1.5, "HSE06-D3(BJ)": 1.3, "rev-vdW-DF2": 2.1, "RPBE": null, "ωB97M-V": 1.1}, "spread_in_decades": 1.0}, {"celsius": 250, "log10_per_second": {"r²SCAN+rVV10": 3.5, "HSE06-D3(BJ)": 3.3, "rev-vdW-DF2": 4.0, "RPBE": null, "ωB97M-V": 3.2}, "spread_in_decades": 0.8}, {"celsius": 350, "log10_per_second": {"r²SCAN+rVV10": 4.8, "HSE06-D3(BJ)": 4.7, "rev-vdW-DF2": 5.2, "RPBE": null, "ωB97M-V": 4.5}, "spread_in_decades": 0.7}]}, {"of": "Backwards from the path's end over the saddle. The molecule can desorb instead, so this doesn't rank gases by how readily they react.", "rates": [{"celsius": 150, "log10_per_second": {"r²SCAN+rVV10": 0.8, "HSE06-D3(BJ)": 1.1, "rev-vdW-DF2": 2.7, "RPBE": null, "ωB97M-V": 0.7}, "spread_in_decades": 2.0}, {"celsius": 250, "log10_per_second": {"r²SCAN+rVV10": 3.0, "HSE06-D3(BJ)": 3.2, "rev-vdW-DF2": 4.5, "RPBE": null, "ωB97M-V": 2.9}, "spread_in_decades": 1.6}, {"celsius": 350, "log10_per_second": {"r²SCAN+rVV10": 4.5, "HSE06-D3(BJ)": 4.7, "rev-vdW-DF2": 5.8, "RPBE": null, "ωB97M-V": 4.4}, "spread_in_decades": 1.4}]}]}, "states": {"about": "All of these are r²SCAN+rVV10's, unless a key names another method. An atom's number is its place in the cell, and a bonded neighbour is any atom within about 1.3 times the sum of the covalent radii, which at a saddle can be a mere contact. Energies count from the surface before the step, with any arriving gas far away. An imaginary wavenumber is from DFT's curvature along a direction that the optimiser's model gave, so its size is a lower limit. Stiff vibrations are the harmonic ones above 1300 cm⁻¹, of the atoms around the reacting bonds alone. A slab's gap and edges are those of the whole thin slab at its k-points, surface states and underside included, so they aren't the material's own. Where a molecule has no bound empty level, its LUMO is a state of its box. The dipole is the whole cell's, and is positive where its positive end is on top.", "in_order": [{"state": "the surface before the step", "is": "a minimum", "lengths_Å": {"F143–Zr25": 1.87}, "bonded_neighbours_Å": {"Zr25": "F143 1.87, F133 2.02, F110 2.03, F119 2.04, F124 2.05, F116 2.12", "F143": "Zr25 1.87"}, "bader_charges_e": {"Zr25": 2.88, "F143": -0.65}, "gap_eV": {"r²SCAN+rVV10": 5.56, "HSE06-D3(BJ)": 7.06}, "band_edges_from_the_vacuum_eV": {"r²SCAN+rVV10": {"highest_filled": -10.82, "lowest_empty": -5.26}, "HSE06-D3(BJ)": {"highest_filled": -11.98, "lowest_empty": -4.92}}, "dipole_e_Å": 0.01}, {"state": "the arriving gas", "is": "a molecule of SiCH₃Cl₃", "lengths_Å": {"Si161–Cl162": 2.04}, "stiff_vibrations_per_cm": [1443, 1444, 3043, 3127, 3128], "bonded_neighbours_Å": {"Si161": "C165 1.84, Cl163 2.04, Cl162 2.04, Cl164 2.04", "Cl162": "Si161 2.04"}, "bader_charges_e": {"Si161": 2.99, "Cl162": -0.78}, "homo_lumo_gap_eV": {"r²SCAN+rVV10": 7.48, "HSE06-D3(BJ)": 8.03}}, {"state": "the adsorbed complex", "is": "a minimum off the path, the lowest that was found with the gas whole, which may lie at another site", "energy_eV": -0.71, "lengths_Å": {"Si161–Cl162": 2.02, "Cl163–Zr25": 2.88, "Cl163–Zr32": 3.77}, "stiff_vibrations_per_cm": [1438, 1438, 3039, 3123, 3136], "bonded_neighbours_Å": {"Zr25": "F143 1.88, F119 2.05, F133 2.06, F110 2.07, F124 2.08, F116 2.08, Cl163 2.88", "Zr32": "F150 1.89, F111 2.07, F135 2.08, F138 2.08, F115 2.10, F140 2.14, F137 2.19", "Si161": "C165 1.83, Cl164 2.02, Cl162 2.02, Cl163 2.12", "Cl162": "Si161 2.02", "Cl163": "Si161 2.12, Zr25 2.88"}, "bader_charges_e": {"Zr25": 2.87, "Zr32": 2.9, "Si161": 2.98, "Cl162": -0.75, "Cl163": -0.75, "sum over the atoms from the gas": 0.1}, "gap_eV": {"r²SCAN+rVV10": 4.0, "HSE06-D3(BJ)": 5.0}, "dipole_e_Å": 0.52, "other_bonds_since_the_reactants": "Zr25–Cl163 formed"}, {"state": "the path's start", "is": "a minimum", "energy_eV": -0.51, "lengths_Å": {"Cl162–Zr25": 2.88, "Si161–F143": 3.17, "Si161–Cl162": 2.11, "F143–Zr25": 1.89}}, {"state": "the saddle", "is": "a saddle", "energy_eV": 0.16, "lengths_Å": {"Cl162–Zr25": 2.55, "Si161–F143": 1.96, "Si161–Cl162": 2.37, "F143–Zr25": 2.09}, "angles_deg": {"Si161–Cl162–Zr25": 94, "F143–Zr25–Cl162": 68, "Cl162–Si161–F143": 74, "Zr25–F143–Si161": 125}, "imaginary_wavenumber_per_cm": 96, "stiff_vibrations_per_cm": [1435, 1442, 3050, 3137, 3155], "bonded_neighbours_Å": {"Zr25": "F119 2.04, F110 2.04, F133 2.04, F124 2.09, F143 2.09, F116 2.09, Cl162 2.55", "F143": "Si161 1.96, Zr25 2.09", "Si161": "C165 1.83, F143 1.96, Cl163 2.05, Cl164 2.08, Cl162 2.37", "Cl162": "Si161 2.37, Zr25 2.55"}, "bader_charges_e": {"Zr25": 2.86, "F143": -0.81, "Si161": 2.96, "Cl162": -0.65}, "gap_eV": {"r²SCAN+rVV10": 2.95, "HSE06-D3(BJ)": 3.98}, "dipole_e_Å": 0.16}, {"state": "the path's end", "is": "a minimum", "energy_eV": -0.8, "lengths_Å": {"Cl162–Zr25": 2.37, "Si161–F143": 1.67, "Si161–Cl162": 3.57, "F143–Zr25": 2.29}, "stiff_vibrations_per_cm": [1436, 1442, 3038, 3122, 3131], "bonded_neighbours_Å": {"Zr25": "F116 2.03, F119 2.04, F133 2.07, F110 2.07, F124 2.12, F143 2.29, Cl162 2.37", "F143": "Si161 1.67, Zr25 2.29", "Si161": "F143 1.67, C165 1.82, Cl163 2.01, Cl164 2.01", "Cl162": "Zr25 2.37"}, "bader_charges_e": {"Zr25": 2.81, "F143": -0.87, "Si161": 3.08, "Cl162": -0.59}, "gap_eV": {"r²SCAN+rVV10": 3.66, "HSE06-D3(BJ)": 4.69}, "dipole_e_Å": 0.54}, {"state": "the surface after the step", "is": "a minimum", "lengths_Å": {"Cl162–Zr25": 2.32}, "bonded_neighbours_Å": {"Zr25": "F133 2.01, F110 2.03, F119 2.04, F124 2.05, F116 2.12, Cl162 2.32", "Cl162": "Zr25 2.32"}, "bader_charges_e": {"Zr25": 2.79, "Cl162": -0.56}, "gap_eV": {"r²SCAN+rVV10": 4.13, "HSE06-D3(BJ)": 5.16}, "band_edges_from_the_vacuum_eV": {"r²SCAN+rVV10": {"highest_filled": -9.35, "lowest_empty": -5.22}, "HSE06-D3(BJ)": {"highest_filled": -10.04, "lowest_empty": -4.88}}, "dipole_e_Å": 0.04}, {"state": "the leaving gas", "is": "a molecule of SiCH₃Cl₂F", "lengths_Å": {"Si161–F143": 1.58}, "stiff_vibrations_per_cm": [1443, 1446, 3039, 3123, 3130], "bonded_neighbours_Å": {"F143": "Si161 1.58", "Si161": "F143 1.58, C165 1.83, Cl164 2.03, Cl163 2.03"}, "bader_charges_e": {"F143": -0.87, "Si161": 3.1}, "homo_lumo_gap_eV": {"r²SCAN+rVV10": 7.93, "HSE06-D3(BJ)": 8.3}}]}, "structures": {"about": "Positions in Å of the reacting groups and the atoms that hold them, with the vacuum along +z. The minima and saddles are r²SCAN+rVV10's. The slab is periodic in its plane, so two bonded atoms may be printed a cell apart.", "the path's start": "Zr25 15.16 11.81 17.93; F110 17.06 11.11 18.18; F116 16.03 12.88 16.31; F119 13.28 11.80 17.08; F124 15.27 10.39 16.43; F133 14.52 13.71 18.30; F143 14.42 10.53 19.12; Si161 15.41 11.44 21.99; Cl162 16.13 12.73 20.48; Cl163 16.20 9.62 21.64; Cl164 16.19 12.22 23.69; C165 13.58 11.49 22.00; H166 13.24 12.51 22.13; H167 13.17 11.08 21.08; H168 13.22 10.89 22.84", "the saddle": "Zr25 15.16 11.80 17.96; F110 17.07 11.11 18.17; F116 15.98 12.84 16.35; F119 13.26 11.80 17.23; F124 15.24 10.38 16.43; F133 14.65 13.73 18.34; F143 14.41 10.11 18.94; Si161 14.51 9.80 20.87; Cl162 15.43 11.95 20.49; Cl163 14.95 7.87 20.36; Cl164 15.49 9.86 22.70; C165 12.73 10.07 21.18; H166 12.47 11.12 21.28; H167 12.14 9.64 20.37; H168 12.49 9.56 22.11", "the path's end": "Zr25 15.18 11.91 17.92; F110 17.06 11.08 18.14; F116 16.04 12.86 16.34; F119 13.23 11.45 17.51; F124 15.25 10.38 16.45; F133 14.13 13.69 17.82; F143 14.78 10.03 19.16; Si161 14.79 9.40 20.70; Cl162 15.64 12.81 20.06; Cl163 14.62 7.42 20.43; Cl164 16.59 9.81 21.50; C165 13.37 10.16 21.55; H166 13.52 11.23 21.66; H167 12.46 9.98 20.98; H168 13.25 9.72 22.55"}, "run_times": ["search for a molecule's low forms with the learned potential OrbMol-v2, 2 runs (8 atoms): 15 to 17 s each on 8 vCPUs (AMD EPYC, Intel Xeon).", "search for the step's paths with the learned potential PET-MAD and D3(BJ) (168 atoms): 6,575 s on 16 vCPUs (AMD EPYC).", "r²SCAN+rVV10 relaxation, with the learned potential PET-MAD choosing the steps, 11 runs (160 to 168 atoms): 53 to 667 s each on 16 vCPUs (AMD EPYC, Intel Xeon).", "r²SCAN+rVV10 single point, with a search for lower electronic states, 14 runs (160 to 168 atoms): 111 to 709 s each on 16 vCPUs (AMD EPYC, AMD EPYC 9755, Intel Xeon).", "r²SCAN+rVV10 relaxation of a molecule in the DFT code, with the learned potential PET-MAD choosing the steps, 3 runs (8 atoms): 43 to 61 s each on 8 vCPUs (AMD EPYC, Intel Xeon).", "r²SCAN+rVV10 single point of a molecule in the DFT code, with a search for lower electronic states, 5 runs (8 atoms): 45 to 70 s each on 8 vCPUs (AMD EPYC, Intel Xeon).", "r²SCAN+rVV10 search for saddles and their ends in the DFT code, with the learned potential PET-MAD choosing the steps (168 atoms): 3,034 s on 16 vCPUs (Intel Xeon).", "rev-vdW-DF2 single point of a molecule in the DFT code, with a search for lower electronic states, 4 runs (8 atoms): 39 to 59 s each on 8 vCPUs (AMD EPYC, Intel Xeon).", "RPBE single point of a molecule in the DFT code, with a search for lower electronic states, 4 runs (8 atoms): 21 to 33 s each on 8 vCPUs (AMD EPYC, Intel Xeon).", "HSE06-D3(BJ) single point of a molecule in the DFT code, with a search for lower electronic states, 4 runs (8 atoms): 44 to 61 s each on 8 vCPUs (AMD EPYC, Intel Xeon).", "ωB97M-V single point of a molecule in the DFT code, with a search for lower electronic states, 2 runs (8 atoms): 223 to 229 s each on 8 vCPUs (AMD EPYC).", "rev-vdW-DF2 single point, with a search for lower electronic states, 2 runs (160 atoms): 52 to 59 s each on 16 vCPUs (AMD EPYC).", "RPBE single point, with a search for lower electronic states, 2 runs (160 atoms): 42 to 49 s each on 16 vCPUs (AMD EPYC).", "HSE06-D3(BJ) single point, with a search for lower electronic states, 2 runs (160 atoms): 22 to 23 s each on one H200.", "ωB97M-V single point, with a search for lower electronic states, 2 runs (160 atoms): 59 to 68 s each on one H200.", "rev-vdW-DF2 single points on 4 structures in the DFT code, with a search for lower electronic states (168 atoms): 794 s on 16 vCPUs (Intel Xeon).", "RPBE single points on 4 structures in the DFT code, with a search for lower electronic states (168 atoms): 919 s on 16 vCPUs (Intel Xeon).", "HSE06-D3(BJ) single points on 4 structures in the DFT code, with a search for lower electronic states (168 atoms): 113 s on one H100.", "ωB97M-V single points on 4 structures in the DFT code, with a search for lower electronic states (168 atoms): 306 s on one H100.", "r²SCAN+rVV10 force constants by finite differences in the DFT code, 5 runs (160 to 168 atoms): 466 to 4,326 s each on 16 vCPUs (AMD EPYC, Intel Xeon, Intel Xeon 6975P-C).", "r²SCAN+rVV10 force constants by finite differences in the DFT code, 2 runs (8 atoms): 338 to 445 s each on 8 vCPUs (AMD EPYC, Intel Xeon).", "search for bound states with the learned potential PET-MAD and D3(BJ) (168 atoms): 624 s on 16 vCPUs (AMD EPYC).", "search for low forms with the learned potential PET-MAD and D3(BJ) (160 atoms): 1,865 s on 16 vCPUs (Intel Xeon).", "r²SCAN+rVV10 relaxation of a molecule in the DFT code, with the learned potential OrbMol-v2 choosing the steps, 2 runs (8 atoms): 35 to 36 s each on 16 vCPUs (AMD EPYC).", "a run of the DFT code that needed more memory, 2 runs (8 atoms): 96 to 100 s each on 8 vCPUs (AMD EPYC).", "ωB97M-V single point of a molecule in the DFT code, with a search for lower electronic states, 2 runs (8 atoms): 15 to 22 s each on one H200."]}